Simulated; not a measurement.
{"formula": "Ti2FeSb", "space_group": "P2_1/m", "property": "orbital make-up of the electronic states", "method": {"name": "r²SCAN, with Löwdin's projections of the states", "program": "our DFT code", "known_error": "In our tests on 61 crystals, our DFT code and VASP agreed within 0.05 eV on a centre and 1 point on a share nine times in ten, but another choice of orbitals often changes a share by 10 to 60% of itself, and typically moves a centre by 0.1 eV, or by 0.3 for an early metal's d and 0.7 for a metal's p."}, "notes": ["Our DFT code projects the states on free atoms' orbitals, made orthogonal by Löwdin's method, and our own script averages over energy, so counts and shares are approximate.", "A shell's centre is the mean energy of the middle 80% of its filled states, over all its element's atoms, and its marks are the means around their 10% and 90% points. Its count includes its share of the bonds, so a formally empty shell has one too.", "Energies are from the Fermi level, and states are counted down to −12 eV, or −17 for Ti 3d, Sb 5s and Sb 5p. A shell may have gaps between its marks, so its centre is a mean and needn't be a level. Weight in a distant band can pull a mark far out, and the centre too.", "Densities of states are of both spins, and are converged to about 5%, except beside narrow peaks and in dips. Those at the Fermi level are averaged over about 0.1 eV, so beside a steep edge they take in its tail.", "The rest of the states lies in shells that aren't named, such as most elements' outer s, or in no orbital, as between the atoms. Most metals' empty p shells aren't projected on, so their neighbours' counts and shares take in part of that weight.", "These states are calculated without spin–orbit coupling, which would split Sb 5p.", "The remaining notes are on the crystal's structure and ground state.", "r²SCAN puts the magnetic metals Cr, Fe and Co too low in energy beside many of their compounds, so one that has been made can seem unstable, most of all where that element is among its competing phases.", "r²SCAN can give a metal moments that are too large, or that the real one lacks, and can choose the wrong order."], "caution": "The crystal's structure or ground state is in some doubt; see the notes after the results.", "structure": {"cell": {"a": 5.563, "b": 4.338, "c": 6.477, "beta": 122.09}, "sites": [["Ti", "2e", 0.2137, 0.25, 0.3777], ["Ti", "2e", 0.7467, 0.25, 0.9002], ["Fe", "2e", 0.1349, 0.25, 0.8261], ["Sb", "2e", 0.6606, 0.25, 0.3011]], "relaxed_in": "r²SCAN", "starting_structure": "a guess, made by putting other elements into a structure that a learned potential had relaxed, and scaling its cell"}, "values": {"filled_shells": {"Ti 3d": {"electrons_per_atom": 3.0, "centre_eV": -1.73, "lower_mark_eV": -4.4, "upper_mark_eV": -0.3}, "Fe 3d": {"electrons_per_atom": 6.8, "centre_eV": -2.39, "lower_mark_eV": -4.0, "upper_mark_eV": -0.8}, "Sb 5s": {"electrons_per_atom": 1.5, "centre_eV": -10.75, "lower_mark_eV": -11.6, "upper_mark_eV": -7.3}, "Sb 5p": {"electrons_per_atom": 3.9, "centre_eV": -4.22, "lower_mark_eV": -6.1, "upper_mark_eV": -1.8}}, "states_at_the_fermi_level_per_eV_per_atom": 0.53, "mean_states_per_eV_per_atom_in_ranges_from_the_fermi_level": {"−1.5 to 0 eV": 0.92, "−0.3 to 0 eV": 0.64, "0 to 0.3 eV": 0.65, "0 to 1.5 eV": 0.93}, "shares_at_the_fermi_level_percent": {"Ti 3d": 68, "Fe 3d": 19, "Sb 5p": 4, "the rest": 9}, "states_at_the_fermi_level_per_eV_per_atom_of_its_element": {"Ti 3d": 0.72, "Fe 3d": 0.4, "Sb 5s": 0.007, "Sb 5p": 0.074}}, "ground_state": {"method": "r²SCAN", "program": "our DFT code", "energy_above_hull_meV_per_atom": 137, "magnetic_order": "antiferromagnetic"}, "notes_on_the_results": {"notes": ["Within 1.5 eV of the Fermi level the density of states, per eV and atom and averaged over about 0.1 eV, is highest (1.41) at the upper end of that range. Within 1.5 eV of the Fermi level it is lowest (0.53) at the Fermi level.", "The remaining notes are on the crystal's structure and ground state.", "The crystal's relaxation moved far from the starting structure.", "In its magnetic order, a distortion strains the crystal by up to 0.3% and shifts atoms by up to 0.03 Å, which is averaged out in the structure that is given."]}, "run_times": {"this_property": ["Our DFT code, r²SCAN single point with density of states (16 atoms, 175 k-points, 1,300-point k-mesh for the density of states, spin-polarised): 2.9 min on 16 vCPUs (AMD EPYC)."]}}